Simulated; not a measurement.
{"material": "monolayer SnSe on NiAl(110)", "family": "contacts to monolayer semiconductors", "design": {"channel": "SnSe", "contact": "NiAl", "face": null}, "system": "monolayer SnSe on NiAl(110)", "channel": "SnSe", "contact": "NiAl", "contact_structure": "B2", "contact_face": "(110)", "method": "One unstrained sheet on a slab of the contact, relaxed in r²SCAN+rVV10 by our DFT code, with 0.1 eV of Gaussian smearing, from a structure that the learned potential PET-MAD had chosen and relaxed. The free sheet's HSE06 band edges, with spin–orbit shifts from r²SCAN in VASP, are placed by the electrostatic potential at the sheet's innermost atoms. The values are the cells' weighted mean.", "check_against_measurements": {"summary": "Against published spectra of 18 monolayers on clean conductors (such as those of Bruix et al.), hole barriers were 0.20 eV off (root mean square, and 0.64 at worst), and the change from one channel to another 0.13 eV off, while three monolayer transistors' electron barriers (Xing et al. and Liu et al.) were 0.16 to 0.63 eV under the calculated ones. The change from one contact to another is much less sure: in those spectra it was 0.23 eV off, no better than predicting no change (0.20), and in devices, mostly of thicker flakes that were calculated as one sheet, it was 0.34 eV off against 0.42, a gain that rests on one laboratory's series, with only 5 of 14 large calculated changes measured at half their size or more. One more measured contact gave no result, as its relaxation didn't settle. A later comparison, with one spectrum each of MoSSe, WSSe, PtTe₂, phosphorene, arsenene and PbI₂ (such as that of Sakano et al.), was worse: their hole barriers were 0.38 eV off (0.73 for phosphorene), and a change of channel 0.41 eV, against 0.73 for predicting none. Beyond those, only the dichalcogenides of Mo and W, PtSe₂, InSe and GaSe were compared. The other properties, the metallic compounds and most of the other contacts weren't.", "properties": {"electron barrier": {"bar": "missed, with an error of 0.23 eV in a change of contact in spectra, against 0.20 for predicting no change, though it met the bar in devices and, over all the spectra, for a change of channel", "least_change_taken_as_resolved": "0.45 eV"}, "hole barrier": {"bar": "missed, with an error of 0.23 eV in a change of contact in spectra, against 0.20 for predicting no change, though it met the bar in devices and, over all the spectra, for a change of channel", "least_change_taken_as_resolved": "0.45 eV"}}, "failed": {"a barrier's change between two contacts, against spectra": "an error in a change of 0.23 eV, against a bar of 0.40 and 0.20 for predicting no change, though it beat that against devices"}}, "limits": "This is an ideal, clean and static contact to an undoped sheet, unlike a metal that is evaporated straight onto one. The free sheet's edges are moved rigidly, which leaves out the contact's screening of the gap and the mixing of their states. Barriers read from transistors can be far lower. Only pure Fe, Co and Ni have spin, and no charge density wave is looked for, though a contact's free top layer can relax into one. The sheet can shift one thin slab's work function by up to about 0.3 eV.", "caution": "Some of these results are doubtful; see the notes after them.", "definitions": "The electron barrier is the sheet's conduction edge less the Fermi level, and the hole barrier the Fermi level less its valence edge. The spacing is between the two facing planes of atoms. The work of separation parts the two without letting either relax.", "free_sheet": {"structure": "puckered", "lattice_A": [4.163, 4.5], "ionisation_energy_eV": 4.752, "electron_affinity_eV": 3.206}, "values": {"electron_barrier_eV": 0.804, "hole_barrier_eV": 0.741, "work_function_of_slab_underside_eV": 4.895, "vacuum_level_change_on_adding_sheet_eV": -0.543, "rigid_work_of_separation_J_per_m2": 1.092, "spacing_between_outer_planes_A": 2.52}, "cells": [{"contact_thickness": "5 planes", "contact_strains": [0.0304, -0.0155], "area_A2": 93.68, "weight": 0.5, "values": {"electron_barrier_eV": 0.792, "hole_barrier_eV": 0.753, "work_function_of_slab_underside_eV": 4.89, "vacuum_level_change_on_adding_sheet_eV": -0.552, "rigid_work_of_separation_J_per_m2": 1.095, "spacing_between_outer_planes_A": 2.518}, "largest_force_eV_per_A": 0.012, "structure_from_learned_potential": {"cell_A": [[4.163, 0.0, 0.0], [0.0, 22.501, 0.0], [0.0, 0.0, 27.974]], "symbols": ["Sn", "Sn", "Se", "Se", "Sn", "Sn", "Se", "Se", "Sn", "Sn", "Se", "Se", "Sn", "Sn", "Se", "Se", "Sn", "Sn", "Se", "Se", "Al", "Al", "Al", "Al", "Al", "Al", "Al", "Al", "Ni", "Ni", "Ni", "Ni", "Ni", "Ni", "Ni", "Ni", "Al", "Al", "Al", "Al", "Al", "Al", "Al", "Al", "Ni", "Ni", "Ni", "Ni", "Ni", "Ni", "Ni", "Ni", "Al", "Al", "Al", "Al", "Al", "Al", "Al", "Al", "Ni", "Ni", "Ni", "Ni", "Ni", "Ni", "Ni", "Ni", "Al", "Al", "Al", "Al", "Al", "Al", "Al", "Al", "Ni", "Ni", "Ni", "Ni", "Ni", "Ni", "Ni", "Ni", "Al", "Al", "Al", "Al", "Al", "Al", "Al", "Al", "Ni", "Ni", "Ni", "Ni", "Ni", "Ni", "Ni", "Ni"], "positions_A": [[6.25, 21.816, 17.688], [8.334, 24.156, 20.954], [6.254, 22.389, 20.667], [8.327, 24.402, 18.192], [6.244, 26.157, 17.617], [8.324, 28.919, 20.517], [6.25, 27.096, 20.168], [8.333, 29.479, 17.822], [6.252, 31.426, 17.637], [8.331, 33.318, 20.97], [6.253, 31.515, 20.54], [8.332, 33.71, 18.262], [6.251, 35.526, 17.717], [8.322, 37.889, 20.778], [6.249, 36.041, 20.436], [8.33, 38.171, 18.028], [6.246, 40.108, 17.694], [8.334, 42.196, 20.974], [6.255, 40.373, 20.609], [8.333, 42.495, 18.259], [0.002, 0.004, 15.145], [0.002, 2.793, 15.16], [0.004, 5.637, 15.261], [0.006, 8.434, 15.127], [0.004, 11.249, 15.241], [0.004, 14.08, 15.173], [0.005, 16.871, 15.166], [0.004, 19.699, 15.26], [2.083, 1.402, 15.093], [2.084, 4.217, 15.207], [2.087, 7.029, 15.059], [2.087, 9.8, 15.181], [2.085, 12.698, 15.191], [2.086, 15.479, 15.069], [2.087, 18.255, 15.191], [2.084, 21.13, 15.152], [2.082, 0.0, 13.15], [2.082, 2.813, 13.15], [2.082, 5.625, 13.15], [2.082, 8.438, 13.15], [2.082, 11.251, 13.15], [2.082, 14.063, 13.15], [2.082, 16.876, 13.15], [2.082, 19.689, 13.15], [0.0, 1.406, 13.136], [0.0, 4.219, 13.136], [0.0, 7.032, 13.136], [0.0, 9.844, 13.136], [0.0, 12.657, 13.136], [0.0, 15.47, 13.136], [0.0, 18.282, 13.136], [0.0, 21.095, 13.136], [0.0, 0.0, 11.113], [0.0, 2.813, 11.113], [0.0, 5.625, 11.113], [0.0, 8.438, 11.113], [0.0, 11.251, 11.113], [0.0, 14.063, 11.113], [0.0, 16.876, 11.113], [0.0, 19.689, 11.113], [2.082, 1.406, 11.107], [2.082, 4.219, 11.107], [2.082, 7.032, 11.107], [2.082, 9.844, 11.107], [2.082, 12.657, 11.107], [2.082, 15.47, 11.107], [2.082, 18.282, 11.107], [2.082, 21.095, 11.107], [2.082, 0.0, 9.063], [2.082, 2.813, 9.063], [2.082, 5.625, 9.063], [2.082, 8.438, 9.063], [2.082, 11.251, 9.063], [2.082, 14.063, 9.063], [2.082, 16.876, 9.063], [2.082, 19.689, 9.063], [0.0, 1.406, 9.115], [0.0, 4.219, 9.115], [0.0, 7.032, 9.115], [0.0, 9.844, 9.115], [0.0, 12.657, 9.115], [0.0, 15.47, 9.115], [0.0, 18.282, 9.115], [0.0, 21.095, 9.115], [0.0, 0.0, 7.0], [0.0, 2.813, 7.0], [0.0, 5.625, 7.0], [0.0, 8.438, 7.0], [0.0, 11.251, 7.0], [0.0, 14.063, 7.0], [0.0, 16.876, 7.0], [0.0, 19.689, 7.0], [2.082, 1.406, 7.122], [2.082, 4.219, 7.122], [2.082, 7.032, 7.122], [2.082, 9.844, 7.122], [2.082, 12.657, 7.122], [2.082, 15.47, 7.122], [2.082, 18.282, 7.122], [2.082, 21.095, 7.122]]}, "structure_after_dft": {"cell_A": [[4.163, 0.0, 0.0], [0.0, 22.501, 0.0], [0.0, 0.0, 27.974]], "symbols": ["Sn", "Sn", "Se", "Se", "Sn", "Sn", "Se", "Se", "Sn", "Sn", "Se", "Se", "Sn", "Sn", "Se", "Se", "Sn", "Sn", "Se", "Se", "Al", "Al", "Al", "Al", "Al", "Al", "Al", "Al", "Ni", "Ni", "Ni", "Ni", "Ni", "Ni", "Ni", "Ni", "Al", "Al", "Al", "Al", "Al", "Al", "Al", "Al", "Ni", "Ni", "Ni", "Ni", "Ni", "Ni", "Ni", "Ni", "Al", "Al", "Al", "Al", "Al", "Al", "Al", "Al", "Ni", "Ni", "Ni", "Ni", "Ni", "Ni", "Ni", "Ni", "Al", "Al", "Al", "Al", "Al", "Al", "Al", "Al", "Ni", "Ni", "Ni", "Ni", "Ni", "Ni", "Ni", "Ni", "Al", "Al", "Al", "Al", "Al", "Al", "Al", "Al", "Ni", "Ni", "Ni", "Ni", "Ni", "Ni", "Ni", "Ni"], "positions_A": [[6.246, 21.741, 17.737], [8.328, 24.173, 20.852], [6.246, 22.391, 20.573], [8.328, 24.377, 18.085], [6.246, 26.169, 17.585], [8.327, 28.932, 20.423], [6.246, 27.079, 20.136], [8.327, 29.493, 17.676], [6.246, 31.489, 17.611], [8.328, 33.252, 20.988], [6.246, 31.453, 20.608], [8.328, 33.699, 18.261], [6.246, 35.492, 17.726], [8.328, 37.846, 20.746], [6.246, 36.011, 20.433], [8.327, 38.162, 17.97], [6.246, 40.108, 17.686], [8.328, 42.111, 21.029], [6.246, 40.329, 20.68], [8.328, 42.467, 18.297], [0.0, 0.007, 15.137], [0.0, 2.791, 15.166], [0.0, 5.632, 15.258], [0.0, 8.441, 15.144], [0.0, 11.238, 15.263], [0.0, 14.077, 15.169], [0.0, 16.87, 15.19], [0.0, 19.689, 15.276], [2.082, 1.406, 15.043], [2.082, 4.209, 15.158], [2.082, 7.026, 15.025], [2.082, 9.812, 15.111], [2.082, 12.688, 15.161], [2.082, 15.48, 15.03], [2.082, 18.262, 15.142], [2.082, 21.138, 15.146], [2.082, 0.0, 13.138], [2.082, 2.813, 13.138], [2.082, 5.625, 13.138], [2.082, 8.438, 13.138], [2.082, 11.251, 13.138], [2.082, 14.063, 13.138], [2.082, 16.876, 13.138], [2.082, 19.689, 13.138], [0.0, 1.406, 13.151], [0.0, 4.219, 13.151], [0.0, 7.032, 13.151], [0.0, 9.844, 13.151], [0.0, 12.657, 13.151], [0.0, 15.47, 13.151], [0.0, 18.282, 13.151], [0.0, 21.095, 13.151], [0.0, 0.0, 11.129], [0.0, 2.813, 11.129], [0.0, 5.625, 11.129], [0.0, 8.438, 11.129], [0.0, 11.251, 11.129], [0.0, 14.063, 11.129], [0.0, 16.876, 11.129], [0.0, 19.689, 11.129], [2.082, 1.406, 11.112], [2.082, 4.219, 11.112], [2.082, 7.032, 11.112], [2.082, 9.844, 11.112], [2.082, 12.657, 11.112], [2.082, 15.47, 11.112], [2.082, 18.282, 11.112], [2.082, 21.095, 11.112], [2.082, 0.0, 9.093], [2.082, 2.813, 9.093], [2.082, 5.625, 9.093], [2.082, 8.438, 9.093], [2.082, 11.251, 9.093], [2.082, 14.063, 9.093], [2.082, 16.876, 9.093], [2.082, 19.689, 9.093], [0.0, 1.406, 9.112], [0.0, 4.219, 9.112], [0.0, 7.032, 9.112], [0.0, 9.844, 9.112], [0.0, 12.657, 9.112], [0.0, 15.47, 9.112], [0.0, 18.282, 9.112], [0.0, 21.095, 9.112], [0.0, 0.0, 7.004], [0.0, 2.813, 7.004], [0.0, 5.625, 7.004], [0.0, 8.438, 7.004], [0.0, 11.251, 7.004], [0.0, 14.063, 7.004], [0.0, 16.876, 7.004], [0.0, 19.689, 7.004], [2.082, 1.406, 7.171], [2.082, 4.219, 7.171], [2.082, 7.032, 7.171], [2.082, 9.844, 7.171], [2.082, 12.657, 7.171], [2.082, 15.47, 7.171], [2.082, 18.282, 7.171], [2.082, 21.095, 7.171]]}}, {"contact_thickness": "6 planes", "contact_strains": [0.0304, -0.0155], "area_A2": 93.68, "weight": 0.5, "values": {"electron_barrier_eV": 0.816, "hole_barrier_eV": 0.729, "work_function_of_slab_underside_eV": 4.9, "vacuum_level_change_on_adding_sheet_eV": -0.535, "rigid_work_of_separation_J_per_m2": 1.089, "spacing_between_outer_planes_A": 2.522}, "largest_force_eV_per_A": 0.019, "structure_from_learned_potential": {"cell_A": [[4.163, 0.0, 0.0], [0.0, 22.501, 0.0], [0.0, 0.0, 30.022]], "symbols": ["Sn", "Sn", "Se", "Se", "Sn", "Sn", "Se", "Se", "Sn", "Sn", "Se", "Se", "Sn", "Sn", "Se", "Se", "Sn", "Sn", "Se", "Se", "Al", "Al", "Al", "Al", "Al", "Al", "Al", "Al", "Ni", "Ni", "Ni", "Ni", "Ni", "Ni", "Ni", "Ni", "Al", "Al", "Al", "Al", "Al", "Al", "Al", "Al", "Ni", "Ni", "Ni", "Ni", "Ni", "Ni", "Ni", "Ni", "Al", "Al", "Al", "Al", "Al", "Al", "Al", "Al", "Ni", "Ni", "Ni", "Ni", "Ni", "Ni", "Ni", "Ni", "Al", "Al", "Al", "Al", "Al", "Al", "Al", "Al", "Ni", "Ni", "Ni", "Ni", "Ni", "Ni", "Ni", "Ni", "Al", "Al", "Al", "Al", "Al", "Al", "Al", "Al", "Ni", "Ni", "Ni", "Ni", "Ni", "Ni", "Ni", "Ni", "Al", "Al", "Al", "Al", "Al", "Al", "Al", "Al", "Ni", "Ni", "Ni", "Ni", "Ni", "Ni", "Ni", "Ni"], "positions_A": [[2.084, 14.83, 19.729], [4.16, 16.923, 22.985], [2.078, 15.088, 22.613], [4.163, 17.217, 20.272], [2.081, 19.053, 19.709], [4.155, 21.338, 23.009], [2.076, 19.569, 22.727], [4.163, 21.593, 20.242], [2.083, 23.345, 19.653], [4.16, 26.083, 22.563], [2.082, 24.263, 22.212], [4.158, 26.644, 19.868], [2.077, 28.586, 19.669], [4.156, 30.474, 23.022], [2.076, 28.681, 22.595], [4.162, 30.872, 20.312], [2.083, 32.673, 19.754], [4.158, 35.098, 22.788], [2.079, 33.252, 22.444], [4.162, 35.392, 20.044], [0.003, -0.022, 17.195], [0.002, 2.824, 17.299], [0.003, 5.62, 17.16], [0.003, 8.432, 17.271], [0.003, 11.266, 17.21], [0.004, 14.059, 17.202], [0.002, 16.89, 17.298], [0.002, 19.692, 17.175], [2.084, 1.405, 17.244], [2.084, 4.218, 17.097], [2.084, 6.984, 17.216], [2.084, 9.884, 17.232], [2.085, 12.665, 17.104], [2.085, 15.446, 17.226], [2.083, 18.318, 17.179], [2.084, 21.088, 17.131], [2.082, 0.0, 15.188], [2.082, 2.813, 15.188], [2.082, 5.625, 15.188], [2.082, 8.438, 15.188], [2.082, 11.251, 15.188], [2.082, 14.063, 15.188], [2.082, 16.876, 15.188], [2.082, 19.689, 15.188], [0.0, 1.406, 15.168], [0.0, 4.219, 15.168], [0.0, 7.032, 15.168], [0.0, 9.844, 15.168], [0.0, 12.657, 15.168], [0.0, 15.47, 15.168], [0.0, 18.282, 15.168], [0.0, 21.095, 15.168], [0.0, 0.0, 13.142], [0.0, 2.813, 13.142], [0.0, 5.625, 13.142], [0.0, 8.438, 13.142], [0.0, 11.251, 13.142], [0.0, 14.063, 13.142], [0.0, 16.876, 13.142], [0.0, 19.689, 13.142], [2.082, 1.406, 13.154], [2.082, 4.219, 13.154], [2.082, 7.032, 13.154], [2.082, 9.844, 13.154], [2.082, 12.657, 13.154], [2.082, 15.47, 13.154], [2.082, 18.282, 13.154], [2.082, 21.095, 13.154], [2.082, 0.0, 11.118], [2.082, 2.813, 11.118], [2.082, 5.625, 11.118], [2.082, 8.438, 11.118], [2.082, 11.251, 11.118], [2.082, 14.063, 11.118], [2.082, 16.876, 11.118], [2.082, 19.689, 11.118], [0.0, 1.406, 11.1], [0.0, 4.219, 11.1], [0.0, 7.032, 11.1], [0.0, 9.844, 11.1], [0.0, 12.657, 11.1], [0.0, 15.47, 11.1], [0.0, 18.282, 11.1], [0.0, 21.095, 11.1], [0.0, 0.0, 9.061], [0.0, 2.813, 9.061], [0.0, 5.625, 9.061], [0.0, 8.438, 9.061], [0.0, 11.251, 9.061], [0.0, 14.063, 9.061], [0.0, 16.876, 9.061], [0.0, 19.689, 9.061], [2.082, 1.406, 9.117], [2.082, 4.219, 9.117], [2.082, 7.032, 9.117], [2.082, 9.844, 9.117], [2.082, 12.657, 9.117], [2.082, 15.47, 9.117], [2.082, 18.282, 9.117], [2.082, 21.095, 9.117], [2.082, 0.0, 7.0], [2.082, 2.813, 7.0], [2.082, 5.625, 7.0], [2.082, 8.438, 7.0], [2.082, 11.251, 7.0], [2.082, 14.063, 7.0], [2.082, 16.876, 7.0], [2.082, 19.689, 7.0], [0.0, 1.406, 7.12], [0.0, 4.219, 7.12], [0.0, 7.032, 7.12], [0.0, 9.844, 7.12], [0.0, 12.657, 7.12], [0.0, 15.47, 7.12], [0.0, 18.282, 7.12], [0.0, 21.095, 7.12]]}, "structure_after_dft": {"cell_A": [[4.163, 0.0, 0.0], [0.0, 22.501, 0.0], [0.0, 0.0, 30.022]], "symbols": ["Sn", "Sn", "Se", "Se", "Sn", "Sn", "Se", "Se", "Sn", "Sn", "Se", "Se", "Sn", "Sn", "Se", "Se", "Sn", "Sn", "Se", "Se", "Al", "Al", "Al", "Al", "Al", "Al", "Al", "Al", "Ni", "Ni", "Ni", "Ni", "Ni", "Ni", "Ni", "Ni", "Al", "Al", "Al", "Al", "Al", "Al", "Al", "Al", "Ni", "Ni", "Ni", "Ni", "Ni", "Ni", "Ni", "Ni", "Al", "Al", "Al", "Al", "Al", "Al", "Al", "Al", "Ni", "Ni", "Ni", "Ni", "Ni", "Ni", "Ni", "Ni", "Al", "Al", "Al", "Al", "Al", "Al", "Al", "Al", "Ni", "Ni", "Ni", "Ni", "Ni", "Ni", "Ni", "Ni", "Al", "Al", "Al", "Al", "Al", "Al", "Al", "Al", "Ni", "Ni", "Ni", "Ni", "Ni", "Ni", "Ni", "Ni", "Al", "Al", "Al", "Al", "Al", "Al", "Al", "Al", "Ni", "Ni", "Ni", "Ni", "Ni", "Ni", "Ni", "Ni"], "positions_A": [[2.081, 14.813, 19.722], [4.163, 16.822, 23.045], [2.081, 15.035, 22.717], [4.163, 17.171, 20.307], [2.081, 18.966, 19.767], [4.163, 21.374, 22.902], [2.081, 19.596, 22.638], [4.162, 21.589, 20.126], [2.081, 23.372, 19.625], [4.162, 26.137, 22.459], [2.08, 24.289, 22.178], [4.162, 26.686, 19.706], [2.081, 28.679, 19.644], [4.163, 30.462, 23.011], [2.081, 28.661, 22.641], [4.163, 30.905, 20.281], [2.082, 32.704, 19.758], [4.163, 35.051, 22.771], [2.081, 33.214, 22.475], [4.162, 35.361, 19.988], [-0.0, -0.026, 17.204], [-0.0, 2.823, 17.288], [0.0, 5.626, 17.177], [-0.0, 8.426, 17.301], [-0.0, 11.266, 17.197], [-0.0, 14.056, 17.226], [-0.0, 16.878, 17.317], [-0.0, 19.694, 17.168], [2.081, 1.394, 17.187], [2.082, 4.214, 17.052], [2.081, 7.0, 17.139], [2.081, 9.876, 17.185], [2.081, 12.667, 17.056], [2.081, 15.449, 17.166], [2.081, 18.327, 17.166], [2.081, 21.092, 17.071], [2.082, 0.0, 15.167], [2.082, 2.813, 15.167], [2.082, 5.625, 15.167], [2.082, 8.438, 15.167], [2.082, 11.251, 15.167], [2.082, 14.063, 15.167], [2.082, 16.876, 15.167], [2.082, 19.689, 15.167], [0.0, 1.406, 15.181], [0.0, 4.219, 15.181], [0.0, 7.032, 15.181], [0.0, 9.844, 15.181], [0.0, 12.657, 15.181], [0.0, 15.47, 15.181], [0.0, 18.282, 15.181], [0.0, 21.095, 15.181], [0.0, 0.0, 13.152], [0.0, 2.813, 13.152], [0.0, 5.625, 13.152], [0.0, 8.438, 13.152], [0.0, 11.251, 13.152], [0.0, 14.063, 13.152], [0.0, 16.876, 13.152], [0.0, 19.689, 13.152], [2.082, 1.406, 13.152], [2.082, 4.219, 13.152], [2.082, 7.032, 13.152], [2.082, 9.844, 13.152], [2.082, 12.657, 13.152], [2.082, 15.47, 13.152], [2.082, 18.282, 13.152], [2.082, 21.095, 13.152], [2.082, 0.0, 11.129], [2.082, 2.813, 11.129], [2.082, 5.625, 11.129], [2.082, 8.438, 11.129], [2.082, 11.251, 11.129], [2.082, 14.063, 11.129], [2.082, 16.876, 11.129], [2.082, 19.689, 11.129], [0.0, 1.406, 11.118], [0.0, 4.219, 11.118], [0.0, 7.032, 11.118], [0.0, 9.844, 11.118], [0.0, 12.657, 11.118], [0.0, 15.47, 11.118], [0.0, 18.282, 11.118], [0.0, 21.095, 11.118], [0.0, 0.0, 9.098], [0.0, 2.813, 9.098], [0.0, 5.625, 9.098], [0.0, 8.438, 9.098], [0.0, 11.251, 9.098], [0.0, 14.063, 9.098], [0.0, 16.876, 9.098], [0.0, 19.689, 9.098], [2.082, 1.406, 9.114], [2.082, 4.219, 9.114], [2.082, 7.032, 9.114], [2.082, 9.844, 9.114], [2.082, 12.657, 9.114], [2.082, 15.47, 9.114], [2.082, 18.282, 9.114], [2.082, 21.095, 9.114], [2.082, 0.0, 7.004], [2.082, 2.813, 7.004], [2.082, 5.625, 7.004], [2.082, 8.438, 7.004], [2.082, 11.251, 7.004], [2.082, 14.063, 7.004], [2.082, 16.876, 7.004], [2.082, 19.689, 7.004], [0.0, 1.406, 7.173], [0.0, 4.219, 7.173], [0.0, 7.032, 7.173], [0.0, 9.844, 7.173], [0.0, 12.657, 7.173], [0.0, 15.47, 7.173], [0.0, 18.282, 7.173], [0.0, 21.095, 7.173]]}}], "notes_on_the_results": {"notes": ["the sheet is chemically bound, by over 1 J/m², so mixed states may lie in its gap, and the barriers only say where the free sheet's edges would lie"]}, "run_times": ["starting structure from the learned potential PET-MAD, 2 runs (100 to 116 atoms): 107 to 130 s each on 16 vCPUs (AMD EPYC).", "r²SCAN+rVV10 relaxation in our DFT code, 2 runs (100 to 116 atoms): 303 to 508 s each on 60 vCPUs (AMD EPYC).", "r²SCAN+rVV10 single point in our DFT code, 2 runs (100 to 116 atoms): 172 to 176 s each on 60 vCPUs (AMD EPYC).", "r²SCAN+rVV10 single points on the whole and its two parts in our DFT code, 2 runs (100 to 116 atoms): 201 to 318 s each on 60 vCPUs (AMD EPYC)."]}